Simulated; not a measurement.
{"formula": "Tl2CuMgCl5", "space_group": "Cmc2_1", "property": "electric field gradients and quadrupole couplings", "method": {"name": "r²SCAN+rVV10", "program": "dft", "known_error": "In our tests on 74 crystals, 83 quadrupole couplings of various elements lay typically 10% from the measured ones, and within 25% four times in five, though small ones can be far off."}, "notes": ["The gradients are for atoms at rest. Vzz is the tensor's principal value of largest size. A coupling is the size of eQVzz/h, for the isotope's tabulated quadrupole moment Q (Stone, IAEA, INDC(NDS)-0833, 2021). A site's number counts its element's sites in the structure's order.", "Spin–orbit coupling is left out, which can move the gradients at and beside Tl. In our tests it moved some heavy elements' by next to nothing, and Bi's in Bi₂Se₃ by over half.", "We haven't compared a gradient at Tl1 and Tl2 with measurement, so the known error doesn't cover it.", "The remaining notes are on the crystal's structure and ground state.", "r²SCAN binds monovalent Cu in halides too weakly against divalent Cu and the metal, by 0.3 to 0.5 eV for each Cu atom in our tests against measurement. So it makes the real CuCl, CuBr and CuI unstable, and halides with less Cu too stable.", "r²SCAN+rVV10 puts Cu's and Ag's filled d levels too high, so such a compound's gap is typically 1 to 2 eV too narrow, and can close.", "With spin–orbit coupling a gap in r²SCAN+rVV10 is usually too narrow, so it needn't be nearer the real one than the gap without."], "caution": "Some of these results are doubtful; see the notes after them.", "values": {"sites": {"Tl1": {"Vzz_1e21_V_per_m2": -10.7, "asymmetry": 0.78}, "Tl2": {"Vzz_1e21_V_per_m2": 3.59, "asymmetry": 0.97}, "Cu": {"Vzz_1e21_V_per_m2": 6.93, "asymmetry": 0.25, "Vzz_axis": "at 85° to its shortest bond (to Cl)", "isotope": "63Cu", "quadrupole_coupling_size_MHz": 36.9, "highest_NQR_line_MHz": 18.6}, "Mg": {"Vzz_1e21_V_per_m2": 0.54, "asymmetry": 0.65, "isotope": "25Mg", "quadrupole_coupling_size_MHz": 2.59, "highest_NQR_line_MHz": 0.725}, "Cl1": {"Vzz_1e21_V_per_m2": 4.19, "asymmetry": 0.53, "isotope": "35Cl", "quadrupole_coupling_size_MHz": 8.28, "highest_NQR_line_MHz": 4.33}, "Cl2": {"Vzz_1e21_V_per_m2": -4.71, "asymmetry": 0.82, "isotope": "35Cl", "quadrupole_coupling_size_MHz": 9.3, "highest_NQR_line_MHz": 5.15}, "Cl3": {"Vzz_1e21_V_per_m2": 2.62, "asymmetry": 0.4, "isotope": "35Cl", "quadrupole_coupling_size_MHz": 5.18, "highest_NQR_line_MHz": 2.66}, "Cl4": {"Vzz_1e21_V_per_m2": -3.38, "asymmetry": 0.82, "isotope": "35Cl", "quadrupole_coupling_size_MHz": 6.67, "highest_NQR_line_MHz": 3.69}, "Cl5": {"Vzz_1e21_V_per_m2": 5.36, "asymmetry": 0.69, "isotope": "35Cl", "quadrupole_coupling_size_MHz": 10.6, "highest_NQR_line_MHz": 5.7}}}, "structure": {"cell": {"a": 3.818, "b": 18.266, "c": 12.862}, "sites": [["Tl", "4a", 0, 0.1126, 0], ["Tl", "4a", 0, 0.1301, 0.3759], ["Cu", "4a", 0, 0.4444, 0.2438], ["Mg", "4a", 0, 0.2075, 0.6713], ["Cl", "4a", 0, 0.0683, 0.6467], ["Cl", "4a", 0, 0.2857, 0.0429], ["Cl", "4a", 0, 0.3067, 0.3036], ["Cl", "4a", 0, 0.3417, 0.6856], ["Cl", "4a", 0, 0.5001, 0.3964]], "relaxed_in": "r²SCAN+rVV10", "starting_structure": "a calculated one from the Alexandria database"}, "ground_state": {"method": "r²SCAN+rVV10", "program": "dft", "energy_above_hull_meV_per_atom": 32, "magnetic_order": "none"}, "notes_on_the_results": {"notes": ["By Löwdin's projections, Cu's d orbitals hold 9.88 electrons, and dxy + dx²−y² − (dxz + dyz)/2 − dz² is −0.01, with z along the axis of Vzz. These counts move charge from anions to cations, so they compare only between sites with like neighbours, and to about 0.03 electron. A positive imbalance makes Vzz more positive, but uneven p orbitals, which aren't counted, often outweigh it.", "Where the asymmetry is near 1, Vzz's sign and axis say little."]}, "run_times": {"this_property": ["r²SCAN+rVV10 single point with electric field gradients (18 atoms, 80 k-points): 15 s on 16 vCPUs (Intel Xeon).", "r²SCAN+rVV10 single point (18 atoms, 80 k-points): 23 s on 16 vCPUs (Intel Xeon).", "Together these used 10 vCPU-minutes."]}}